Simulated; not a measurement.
{"formula": "Pb2Nb2O3(SeO3)4", "space_group": "C2/c", "property": "relaxed structure and ground state", "method": {"name": "optB88-vdW", "program": "VASP 6.6.1", "in_general": "The crystal is relaxed with density functional theory in VASP, a plane-wave PAW code, using optB88-vdW, a nonlocal van der Waals functional, with spin. DFT starts from a learned potential's guess (PET-MAD or PET-OMat) where that lies near the starting structure, and from the starting structure too where the guess goes far. A few collinear magnetic orders are tried wherever a moment survives, and the relaxation keeps the starting symmetry unless such an order lowers it. All this is at 0 K, for perfectly ordered crystals, without zero-point energy, spin–orbit coupling or a Hubbard U. VASP gives the energies, forces and stresses, and our own optimiser moves the atoms and the cell, with the stress corrected for the finite cutoff.", "caveats": ["Spin–orbit coupling, which is left out, may narrow this gap. In our tests on 186 insulators with lead, pooled over methods from PBE and r²SCAN to hybrids and G₀W₀, it took 0.3 eV off the gap in the median, and up to 1.4."]}, "values": {"volume_Å3_per_atom": 15.79, "density_g_per_cm3": 5.29, "formation_energy_eV_per_atom": -1.618, "band_gap_eV": 2.72, "least_direct_gap_eV": 2.73, "magnetic_order": "none"}, "structure": {"cell": {"a": 26.803, "b": 7.042, "c": 7.714, "beta": 94.03}, "sites": [["Pb", "8f", 0.2029, 0.1143, 0.3115], ["Nb", "8f", 0.071, 0.4915, 0.2375], ["Se", "8f", 0.0786, 0.0683, 0.5132], ["Se", "8f", 0.1878, 0.3904, 0.9381], ["O", "4e", 0, 0.4932, 0.25], ["O", "8f", 0.0733, 0.226, 0.6902], ["O", "8f", 0.0749, 0.2184, 0.3305], ["O", "8f", 0.0757, 0.4274, 0.0104], ["O", "8f", 0.1402, 0.0137, 0.5304], ["O", "8f", 0.1485, 0.4935, 0.2792], ["O", "8f", 0.2177, 0.2328, 0.8123], ["O", "8f", 0.2331, 0.4343, 0.4537]], "relaxed_in": "optB88-vdW", "starting_structure": "a measured one from the Crystallography Open Database", "before_relaxation": {"space_group": "C2/c", "cell": {"a": 26.493, "b": 7.001, "c": 7.686, "beta": 94.5}, "sites": [["Pb", "8f", 0.2024, 0.1119, 0.3125], ["Nb", "8f", 0.071, 0.4913, 0.2371], ["Se", "8f", 0.0787, 0.0733, 0.5139], ["Se", "8f", 0.1888, 0.391, 0.938], ["O", "4e", 0, 0.4969, 0.25], ["O", "8f", 0.074, 0.2281, 0.6875], ["O", "8f", 0.0751, 0.2215, 0.3364], ["O", "8f", 0.0747, 0.4265, 0.0152], ["O", "8f", 0.1396, 0.0171, 0.532], ["O", "8f", 0.1481, 0.4935, 0.2856], ["O", "8f", 0.2171, 0.2339, 0.8131], ["O", "8f", 0.2345, 0.4374, 0.4517]]}}, "measured": ["Measured at an unlisted temperature: a = 26.493 Å, b = 7.001 Å, c = 7.686 Å and β = 94.50° (Li et al., Inorganic Chemistry, 2010; COD 4315915). The relaxed volume is 2.2% larger. In the measured cell, the relaxed fractional coordinates put every atom within 0.06 Å of its measured place."], "notes_on_the_results": {"notes": ["Relaxed Pb₂Nb₂O₃(SeO₃)₄: space group C2/c, 46 atoms in the primitive cell, 15.79 Å³ per atom, 5.29 g/cm³", "Neighbours: Pb has 6 O at 2.43 to 2.80 Å [2 more O at 3.04 to 3.05 Å]. Nb has 6 O at 1.82 to 2.18 Å [NbO₆ octahedron, uneven bonds, angles 82 to 101°]. Se1 and Se2 have 3 O at 1.69 to 1.77 Å [SeO₃ trigonal pyramid]. O1 has 2 Nb at 1.91 Å (179° apart). O2, O3 and O6 have 1 Se at 1.76 to 1.77 Å and 1 Nb at 2.02 to 2.08 Å (Se–O–Nb 131 to 147°). O4 has 2 Nb at 1.82 and 2.18 Å (150° apart). O5, O7 and O8 have 1 Se at 1.69 to 1.73 Å and 2 Pb at 2.43 to 2.80 Å. The shortest Nb–Nb distance is 3.83 Å.", "Formation energy: −1.618 eV per atom, from fcc Pb (space group Fm-3m), bcc Nb (space group Im-3m), trigonal Se (space group P3_121) and O₂ molecules.", "Magnetism: no moments survive from a start with parallel spins.", "Band gap (optB88-vdW): 2.72 eV, indirect, from a point near k = (0.65, 0.43, −0.12) to a point near k = (0.5, 0.06, −0.11). The least direct gap is 2.73 eV, at a point near k = (0.67, 0.44, 0). Spin–orbit coupling, which is left out, may narrow this gap. In our tests on 186 insulators with lead, pooled over methods from PBE and r²SCAN to hybrids and G₀W₀, it took 0.3 eV off the gap in the median, and up to 1.4. Here k is in the reciprocal axes of the conventional cell."]}, "run_times": {"this_calculation": ["The learned potential PET-MAD, first guess at the structure, which DFT may not use (46 atoms): 17 s on 4 vCPUs (AMD EPYC).", "VASP, optB88-vdW single point, 2 runs (46 atoms): 5.3 min (9 k-points, spin-polarised, light settings) and 10 min (36 k-points) on 32 vCPUs (AMD EPYC).", "The learned potential PET-OMat, finite-difference Hessian to precondition DFT's relaxation (46 atoms): 13 s on 4 vCPUs (Intel Xeon).", "VASP, optB88-vdW relaxation (46 atoms, 9 k-points, 4 steps): 11 min on 32 vCPUs (Intel Xeon).", "VASP, optB88-vdW single point with band energies (46 atoms, 15 k-points, bands at 104 k-points): 40 min on 32 vCPUs (AMD EPYC).", "Together these used 35 vCPU-hours."]}}